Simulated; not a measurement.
{"material": "amorphous CaSiO₃ on 4H-SiC", "family": "amorphous insulators on GaN and silicon carbide", "design": {"channel": "4H-SiC", "host": "Si", "guest": "Ca", "share": 0.5, "nitrogen": 0}, "what": "one cell of amorphous CaSiO₃", "formula": "Ca23O69Si23", "method": "Quenched from the melt with the learned potential PET-MAD, which also gave the vibrations, and relaxed with its cell in r²SCAN (our DFT code). The gap with vibrations is from one snapshot, so its difference from the gap at rest is noisy. A gap is at Γ. It passes over one filled level for every 20 anions, and up to as many empty ones that are spread over fewer than ten atoms. The optical permittivity is from r²SCAN in VASP.", "check_against_measurements": {"summary": "Barriers for holes were compared with 18 photoemission values from three groups, mostly of simple oxides on GaN. A change of insulator within one group's values was 0.63 eV off, against 1.03 eV for predicting no change, but among the metal oxides alone it was hardly better than predicting no change. Barriers for electrons failed the same check (1.6 eV off, no better than no change), and oxynitrides, the interface's own dipole and the other properties are unchecked.", "properties": {"barrier for holes": {"bar": "missed, with an error in a change of 0.63 eV, where 0.5 was allowed and predicting no change gives 1.03", "least_change_taken_as_resolved": "0.65 eV"}}, "failed": {"barrier for electrons": "an error in a change of 1.63 eV, against a bar of 0.50 and 1.60 for predicting no change"}}, "known_limit": "Against 12 measured cases on GaN and SiC, ten of this method's conduction edges were within about 0.8 eV, as often high as low. MgO's was about 3 eV too low, and that of an oxide of Al and Ti 1.5 eV too high. So a change in the barrier for electrons between insulators was no better than predicting none.", "caveats": ["By our own rule, a cell is partly crystallised if its cations' strongest Bragg peak is over half a perfect crystal's. Glassy ones have 0.15 to 0.4 of it, and some lie between.", "The hybrid's gaps of these glasses can miss those of real films by about 2 eV either way. Silica's is 9.9 eV against a measured 8.9 (Afanas'ev and Stesmans, 2000), and MgO's barriers on GaN are 2.3 eV for holes and 0.1 for electrons, against a measured 1.2 and 2.8 (Supardan and colleagues, 2019)."], "quench_ps": 13.8, "partly_crystallised": false, "density_g_cm3": 2.639, "optical_permittivity_zz": 2.533, "gap_ev": {"r2scan": 4.568, "hse06": 5.603, "dielectric_dependent_pbe0": 7.738, "dielectric_dependent_pbe0_with_vibrations": 7.778}, "cations": {"Ca": {"anions_around": 6.087, "median_bond_angstrom": 2.396}, "Si": {"anions_around": 4.0, "median_bond_angstrom": 1.631}}, "largest_force_left_ev_angstrom": 0.055, "structure_from_learned_potential": {"lattice_angstrom": [[12.071, 0.0, 0.0], [0.0, 12.071, 0.0], [0.0, 0.0, 12.071]], "sites_fractional": [["O", 0.3367, 0.6807, 0.9765], ["O", 0.3237, 0.7348, 0.4177], ["O", 0.6303, 0.4149, 0.6414], ["O", 0.4108, 0.825, 0.2001], ["Ca", 0.9597, 0.597, 0.3131], ["O", 0.4274, 0.227, 0.8066], ["O", 0.6053, 0.3875, 0.0138], ["Ca", 0.6788, 0.3584, 0.201], ["Si", 0.7775, 0.2007, 0.7793], ["Ca", 0.9764, 0.2871, 0.3966], ["O", 0.8558, 0.2859, 0.2059], ["Ca", 0.5068, 0.7204, 0.0686], ["Si", 0.9139, 0.5115, 0.5849], ["O", 0.3947, 0.5232, 0.8255], ["Ca", 0.7447, 0.2933, 0.5631], ["O", 0.973, 0.5483, 0.951], ["Ca", 0.7756, 0.9548, 0.6332], ["Si", 0.7291, 0.6144, 0.2344], ["Ca", 0.2817, 0.6871, 0.2146], ["Ca", 0.9607, 0.4117, 0.1105], ["O", 0.8388, 0.1143, 0.8648], ["O", 0.6899, 0.73, 0.8888], ["O", 0.0073, 0.992, 0.9295], ["O", 0.291, 0.9417, 0.5571], ["Si", 0.9794, 0.755, 0.5182], ["Si", 0.9514, 0.1139, 0.9356], ["O", 0.4402, 0.5403, 0.4162], ["O", 0.8796, 0.4135, 0.5043], ["O", 0.3831, 0.7316, 0.7612], ["O", 0.4445, 0.5923, 0.1998], ["O", 0.1383, 0.3746, 0.4788], ["Ca", 0.4545, 0.4991, 0.6419], ["O", 0.2562, 0.3644, 0.2835], ["Si", 0.5092, 0.9157, 0.2124], ["Si", 0.731, 0.1276, 0.3536], ["O", 0.9619, 0.8852, 0.2048], ["Si", 0.6832, 0.5189, 0.7044], ["Si", 0.3296, 0.6417, 0.847], ["O", 0.197, 0.6293, 0.8115], ["O", 0.0769, 0.6927, 0.1977], ["O", 0.6086, 0.6248, 0.6715], ["O", 0.6773, 0.2562, 0.8556], ["O", 0.6704, 0.9327, 0.8133], ["O", 0.48, 0.9895, 0.479], ["Ca", 0.55, 0.7938, 0.7325], ["Si", 0.1632, 0.2366, 0.8433], ["O", 0.0694, 0.7585, 0.6145], ["O", 0.3458, 0.3498, 0.6434], ["O", 0.2215, 0.5196, 0.1192], ["O", 0.9381, 0.6205, 0.5043], ["Si", 0.2399, 0.3969, 0.1527], ["Si", 0.2396, 0.2173, 0.0729], ["Si", 0.3487, 0.2294, 0.6968], ["Si", 0.0561, 0.8101, 0.2614], ["O", 0.934, 0.133, 0.0671], ["Si", 0.3232, 0.6064, 0.4469], ["O", 0.8528, 0.2938, 0.7257], ["O", 0.0081, 0.5011, 0.6778], ["O", 0.1721, 0.8776, 0.2634], ["O", 0.8053, 0.5578, 0.6558], ["Ca", 0.9662, 0.4002, 0.8362], ["Ca", 0.0992, 0.0194, 0.1677], ["O", 0.8194, 0.1916, 0.4297], ["Ca", 0.7942, 0.5964, 0.9874], ["O", 0.2204, 0.1875, 0.7323], ["O", 0.0332, 0.2012, 0.875], ["O", 0.1554, 0.3674, 0.8347], ["O", 0.2207, 0.5557, 0.3708], ["O", 0.7896, 0.6959, 0.3215], ["O", 0.588, 0.8711, 0.3256], ["O", 0.466, 0.9613, 0.6997], ["O", 0.8663, 0.8192, 0.5444], ["O", 0.6304, 0.2042, 0.3135], ["Ca", 0.4381, 0.2096, 0.2719], ["Ca", 0.0212, 0.6703, 0.7773], ["Ca", 0.5553, 0.0892, 0.7962], ["Si", 0.4973, 0.5141, 0.2915], ["O", 0.6994, 0.4843, 0.8376], ["O", 0.3925, 0.14, 0.6045], ["Ca", 0.1906, 0.4493, 0.6591], ["Si", 0.9451, 0.8729, 0.9209], ["O", 0.6338, 0.8497, 0.5472], ["Ca", 0.2561, 0.7704, 0.627], ["O", 0.825, 0.8764, 0.9927], ["Ca", 0.7678, 0.8692, 0.1886], ["O", 0.0071, 0.1424, 0.2698], ["O", 0.1407, 0.3116, 0.1013], ["O", 0.4552, 0.0293, 0.2539], ["Ca", 0.1311, 0.6367, 0.0047], ["Si", 0.8974, 0.16, 0.1983], ["O", 0.7138, 0.1309, 0.6846], ["Ca", 0.7285, 0.6929, 0.5041], ["O", 0.8711, 0.8503, 0.8044], ["O", 0.8239, 0.3755, 0.9742], ["Si", 0.7479, 0.8474, 0.8782], ["O", 0.032, 0.7789, 0.9357], ["O", 0.82, 0.5235, 0.1878], ["O", 0.0238, 0.7732, 0.3913], ["O", 0.2989, 0.5849, 0.5755], ["Si", 0.5961, 0.9302, 0.4464], ["O", 0.2544, 0.1228, 0.1596], ["O", 0.5002, 0.3847, 0.2651], ["O", 0.5939, 0.9039, 0.1108], ["Ca", 0.4317, 0.3772, 0.9268], ["Si", 0.4013, 0.005, 0.5926], ["Ca", 0.3242, 0.9131, 0.3646], ["O", 0.6871, 0.6813, 0.1275], ["O", 0.0511, 0.4367, 0.2904], ["O", 0.6956, 0.022, 0.435], ["Si", 0.1654, 0.4311, 0.3637], ["O", 0.3376, 0.3174, 0.0887], ["O", 0.2326, 0.1807, 0.9457], ["O", 0.7951, 0.0761, 0.2395], ["O", 0.6342, 0.5435, 0.3037], ["Si", 0.7012, 0.3728, 0.9235]]}, "structure_after_r2scan": {"lattice_angstrom": [[12.129, 0.177, -0.035], [0.177, 12.136, 0.145], [-0.035, 0.145, 11.427]], "sites_fractional": [["O", 0.3254, 0.6878, 0.9886], ["O", 0.3167, 0.7451, 0.4046], ["O", 0.6239, 0.4188, 0.6335], ["O", 0.4147, 0.8554, 0.1836], ["Ca", 0.9616, 0.5856, 0.3221], ["O", 0.4232, 0.2281, 0.8156], ["O", 0.5956, 0.3832, 0.0227], ["Ca", 0.6894, 0.3628, 0.2048], ["Si", 0.7675, 0.206, 0.7673], ["Ca", 0.9918, 0.2755, 0.406], ["O", 0.8669, 0.2817, 0.2236], ["Ca", 0.5175, 0.7315, 0.055], ["Si", 0.9123, 0.5112, 0.5849], ["O", 0.3937, 0.5327, 0.8327], ["Ca", 0.7361, 0.3066, 0.5369], ["O", 0.9708, 0.534, 0.9531], ["Ca", 0.7777, 0.9703, 0.6276], ["Si", 0.7314, 0.6146, 0.2407], ["Ca", 0.2954, 0.7063, 0.1914], ["Ca", 0.9634, 0.4035, 0.1157], ["O", 0.8393, 0.108, 0.8406], ["O", 0.6833, 0.7318, 0.8854], ["O", 0.0008, 0.9823, 0.931], ["O", 0.2882, 0.961, 0.5371], ["Si", 0.9756, 0.7624, 0.5167], ["Si", 0.9458, 0.1065, 0.9241], ["O", 0.4373, 0.5508, 0.4225], ["O", 0.8844, 0.4238, 0.4875], ["O", 0.3735, 0.744, 0.7657], ["O", 0.4575, 0.6083, 0.198], ["O", 0.1372, 0.3844, 0.4961], ["Ca", 0.4504, 0.5054, 0.6393], ["O", 0.2681, 0.3577, 0.3043], ["Si", 0.5187, 0.9372, 0.1874], ["Si", 0.7481, 0.1275, 0.373], ["O", 0.9586, 0.8716, 0.1842], ["Si", 0.6764, 0.5186, 0.7008], ["Si", 0.3238, 0.6491, 0.8523], ["O", 0.1937, 0.6261, 0.8151], ["O", 0.0731, 0.6729, 0.1917], ["O", 0.6037, 0.628, 0.6662], ["O", 0.6763, 0.2535, 0.8616], ["O", 0.672, 0.9346, 0.8007], ["O", 0.4776, 0.008, 0.4591], ["Ca", 0.5424, 0.7999, 0.7258], ["Si", 0.1651, 0.2241, 0.8549], ["O", 0.0667, 0.7718, 0.6168], ["O", 0.3422, 0.3595, 0.6478], ["O", 0.2537, 0.4811, 0.0946], ["O", 0.9388, 0.6283, 0.5148], ["Si", 0.2511, 0.3683, 0.1625], ["Si", 0.2451, 0.1824, 0.0987], ["Si", 0.3471, 0.2362, 0.6981], ["Si", 0.054, 0.7944, 0.245], ["O", 0.9217, 0.1347, 0.0591], ["Si", 0.3169, 0.6181, 0.4434], ["O", 0.8414, 0.3013, 0.7165], ["O", 0.0048, 0.4955, 0.6848], ["O", 0.1689, 0.8585, 0.2336], ["O", 0.7998, 0.5525, 0.6547], ["Ca", 0.9623, 0.3867, 0.8381], ["Ca", 0.0864, 0.0023, 0.1395], ["O", 0.8449, 0.1683, 0.4565], ["Ca", 0.7928, 0.5888, 0.9846], ["O", 0.2232, 0.1875, 0.7344], ["O", 0.0328, 0.1895, 0.8654], ["O", 0.1579, 0.3551, 0.8593], ["O", 0.2214, 0.5577, 0.3665], ["O", 0.7954, 0.698, 0.3227], ["O", 0.5954, 0.8878, 0.3085], ["O", 0.4595, 0.9714, 0.6933], ["O", 0.8614, 0.8278, 0.537], ["O", 0.6558, 0.2256, 0.3545], ["Ca", 0.4644, 0.2191, 0.3065], ["Ca", 0.0167, 0.6699, 0.7777], ["Ca", 0.5524, 0.0913, 0.8013], ["Si", 0.5037, 0.5256, 0.2976], ["O", 0.6897, 0.4829, 0.841], ["O", 0.3891, 0.155, 0.5922], ["Ca", 0.1931, 0.4644, 0.6802], ["Si", 0.9407, 0.8629, 0.9278], ["O", 0.6208, 0.8507, 0.5427], ["Ca", 0.2523, 0.7899, 0.6166], ["O", 0.8184, 0.8745, 0.9946], ["Ca", 0.7666, 0.8655, 0.1911], ["O", 0.0123, 0.1221, 0.2676], ["O", 0.1506, 0.2839, 0.1246], ["O", 0.4868, 0.0618, 0.2169], ["Ca", 0.1301, 0.6109, 0.0107], ["Si", 0.9005, 0.1549, 0.2016], ["O", 0.6969, 0.1444, 0.6711], ["Ca", 0.7256, 0.6992, 0.5084], ["O", 0.8703, 0.8393, 0.8026], ["O", 0.8136, 0.3734, 0.9872], ["Si", 0.7445, 0.8454, 0.8741], ["O", 0.0277, 0.7671, 0.9466], ["O", 0.8184, 0.5179, 0.1966], ["O", 0.0249, 0.7709, 0.3848], ["O", 0.2916, 0.6005, 0.5798], ["Si", 0.5925, 0.9382, 0.4386], ["O", 0.2464, 0.0821, 0.1874], ["O", 0.5108, 0.3963, 0.2727], ["O", 0.6006, 0.9062, 0.0823], ["Ca", 0.4151, 0.3835, 0.9468], ["Si", 0.397, 0.0202, 0.5791], ["Ca", 0.3087, 0.9362, 0.3313], ["O", 0.6878, 0.6789, 0.1251], ["O", 0.0638, 0.4311, 0.2864], ["O", 0.6964, 0.0215, 0.4431], ["Si", 0.1722, 0.4328, 0.3726], ["O", 0.3468, 0.2727, 0.1142], ["O", 0.2227, 0.1507, 0.9638], ["O", 0.7945, 0.0803, 0.2455], ["O", 0.6378, 0.5542, 0.323], ["Si", 0.6925, 0.3698, 0.9297]]}, "run_times": ["r²SCAN and HSE06 on the channel's crystal in our DFT code (8 atoms): 8 s on 16 vCPUs (Intel Xeon).", "melt, quench and vibrations of the glass with PET-MAD, 6 runs (115 atoms): 2,171 to 2,565 s each on 4 vCPUs (AMD EPYC).", "r²SCAN relaxation of the glass in our DFT code, 6 runs (115 atoms): 167 to 772 s each on 16 vCPUs (AMD EPYC, Intel Xeon).", "levels of the glass in our DFT code, once with HSE06 and twice with dielectric-dependent PBE0, 6 runs (115 atoms): 275 to 864 s each on 16 vCPUs (AMD EPYC, Intel Xeon).", "melt and quench of the insulator on the channel with PET-MAD, 10 runs (285 atoms): 817 to 3,492 s each on 16 vCPUs (AMD EPYC, Intel Xeon).", "r²SCAN relaxation of the stack in our DFT code, 10 runs (381 atoms): 195 to 561 s each on 16 vCPUs (AMD EPYC, Intel Xeon)."]}